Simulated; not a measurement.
{"material": "amorphous Sn₅₃In₄₇ oxide", "nominal_atomic_percent": {"In": 17.0, "O": 63.83, "Sn": 19.17}, "how_its_cells_were_made": "The learned potential PET-MAD-S 1.6 cooled 6 melts of about 100 atoms (starting temperature 3300 to 3800 K) at 73 to 230 K/ps, with its pressure corrected to DFT's, to 45% of their starting temperature, and then to 300 K in a few ps. VASP, in r²SCAN+rVV10 without spin, then relaxed each glass's atoms and volume at 0 K. Springs kept the hot anions from pairing. So fast a quench leaves more disorder than a real glass has, and the composition may really crystallise or unmix.", "cell": "Number 4 of 6. One cell's values scatter about the glass's.", "atoms_in_the_cell": {"In": 18, "O": 65, "Sn": 19}, "structure": {"method": "A learned potential's quench, last relaxed in r²SCAN+rVV10 by our DFT code.", "cubic_cell_side_angstrom": 11.032, "positions_angstrom": {"In": [[6.56, 0.15, 6.3], [7.32, 4.35, 6.15], [3.15, 9.68, 7.2], [7.19, 4.7, 0.79], [7.15, 2.05, 9.09], [6.16, 9.19, 8.83], [0.56, 9.73, 9.96], [9.22, 10.05, 8.05], [0.97, 7.11, 7.33], [2.73, 7.96, 4.31], [6.08, 8.13, 1.6], [3.13, 0.65, 4.14], [0.07, 9.98, 5.73], [8.78, 7.43, 5.64], [10.8, 8.21, 2.59], [2.11, 4.14, 8.62], [1.26, 1.34, 7.47], [5.65, 0.53, 1.15]], "O": [[2.81, 2.45, 10.61], [6.49, 3.24, 4.38], [7.43, 6.84, 0.58], [6.44, 4.07, 10.0], [2.37, 5.89, 0.42], [3.19, 2.33, 7.91], [0.44, 2.86, 8.75], [1.93, 5.23, 6.72], [0.52, 3.97, 0.54], [3.01, 9.83, 3.27], [4.3, 1.46, 2.6], [10.43, 6.32, 1.69], [9.9, 1.99, 3.9], [8.65, 3.03, 7.22], [4.05, 8.45, 5.77], [10.35, 10.12, 3.71], [4.53, 10.51, 8.47], [9.12, 9.4, 6.07], [6.4, 9.1, 6.64], [9.63, 4.91, 10.16], [8.55, 2.2, 10.54], [3.58, 3.13, 4.77], [4.14, 7.69, 0.84], [1.86, 7.63, 2.4], [1.51, 1.41, 2.87], [7.58, 0.62, 4.52], [4.59, 0.73, 5.67], [7.42, 11.02, 8.28], [0.94, 2.82, 5.9], [5.4, 5.08, 2.03], [6.26, 10.09, 2.44], [10.36, 0.75, 6.79], [6.99, 6.34, 5.48], [6.67, 9.45, 10.91], [3.72, 10.7, 0.44], [1.13, 5.95, 9.2], [4.91, 7.52, 3.3], [0.65, 9.93, 1.34], [8.64, 4.06, 2.21], [9.99, 6.51, 7.15], [9.61, 10.23, 10.16], [10.2, 7.5, 10.29], [5.22, 7.29, 9.24], [8.96, 8.92, 1.81], [10.07, 6.92, 4.12], [3.76, 5.16, 9.31], [8.73, 0.67, 2.05], [0.21, 1.51, 0.58], [0.17, 9.22, 7.92], [6.54, 2.51, 1.78], [1.93, 0.05, 9.0], [3.14, 3.92, 2.21], [9.18, 4.33, 4.98], [7.51, 8.43, 4.07], [1.98, 8.47, 10.68], [7.48, 5.6, 7.98], [5.24, 4.5, 6.9], [2.72, 7.9, 8.15], [1.98, 10.97, 5.95], [3.06, 5.85, 4.08], [5.53, 1.33, 10.27], [6.27, 2.08, 7.22], [8.13, 8.19, 8.9], [0.72, 4.31, 3.42], [1.1, 8.18, 5.51]], "Sn": [[3.66, 0.83, 9.76], [4.55, 2.62, 6.47], [9.98, 5.12, 3.28], [9.98, 2.58, 5.84], [1.89, 2.66, 1.3], [8.13, 10.13, 3.28], [10.31, 2.9, 10.36], [5.83, 7.91, 5.08], [8.0, 2.3, 3.21], [8.54, 8.64, 10.92], [1.96, 4.37, 4.94], [0.33, 5.92, 0.02], [4.97, 3.29, 2.97], [3.51, 6.02, 2.09], [2.66, 9.28, 1.38], [5.64, 5.37, 8.71], [3.23, 7.06, 9.91], [10.77, 0.55, 2.3], [9.07, 6.35, 8.88]]}}, "density": {"method": "The volume that VASP's r²SCAN+rVV10 gave after the learned potential's quench.", "known_error": "It was 4% from the measured density (root mean square) in 45 oxide glasses and dense films.", "g_per_cm3": 6.63}, "thermal_conductivity": {"method": "Calculated by the harmonic theory of Allen and Feldman, in r²SCAN+rVV10 without spin, by our plane-wave PAW DFT code. That relaxed the cell's atoms again at its volume, to 0.003 eV/Å, and found its force constants by perturbation theory, at 500 eV and Γ. They were interpolated to 4×4×4 wavevectors, with the long-ranged forces of the Born charges. A mode's diffusivity sums its couplings to the others by the heat flux, and we gave that sum's delta function a Gaussian's standard deviation of 1 meV, which is four spacings of the lower half of the modes. The modes have Bose–Einstein statistics, and the structure is frozen at every temperature. Anharmonicity, the long free paths of sound waves, any electrons' heat and a film's interfaces are left out.", "known_error": "It usually reads low, and it failed its check on films. For about 55 bulk oxide glasses at room temperature, it gave a median 0.8 of the measured value, and 0.65 to 1.1 for eight in ten. About a quarter of those were measured as diffusivities, which we multiplied by our own heat capacities. For 19 oxide and nitride films the median was 0.8 too, but that range was 0.5 to 1.6, and it predicted the changes between one laboratory's films no better than assuming none. In–Zn and In–Ga–Zn oxides read 0.45 to 0.75, and no oxide of Hf or Zr could be checked. Other temperatures are nearly unchecked, and the cold values can be much lower still, as Si₃N₄'s was at 100 K.", "at_300_k_w_per_m_k": 0.785, "along_x_y_and_z_at_300_k_w_per_m_k": [0.838, 0.763, 0.755], "by_temperature_w_per_m_k": {"100 K": 0.442, "150 K": 0.579, "200 K": 0.673, "250 K": 0.739, "300 K": 0.785, "400 K": 0.842, "500 K": 0.872, "600 K": 0.891}}, "dielectric_response": {"method": "Perturbation theory in r²SCAN+rVV10 by our DFT code, on a shifted 2×2×2 mesh, with the ions' part from the harmonic modes at Γ. One soft mode can dominate that part in a cell.", "known_error": "These weren't themselves checked against measurements. In 356 oxide cells both constants were a median 2% above those of a method in VASP, whose static constant erred by about 25% against measured oxides. That one was 1.6 to 1.8 times too high for five of nine films with much La or Zr, and only 0.4 to 0.6 of the four highest measured constants, those of Nb₂O₅, SrTa₂O₆, LaLuO₃ and a bismuth borate.", "electronic_dielectric_constant": 4.33, "static_dielectric_constant": 15.0, "mean_born_charges_e": {"In": 3.35, "O": -2.1, "Sn": 4.01}}, "notes_on_the_results": {"remarks": ["1 of the 6 melts showed Bragg peaks at first, and ended amorphous only when cooled again, faster."]}, "run_times": ["r²SCAN+rVV10 relaxation, perturbation theory with a field and Allen–Feldman sums in our DFT code (102 atoms): 755 s on 16 vCPUs (AMD EPYC)."]}